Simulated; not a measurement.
{"formula": "Mg2OSe", "space_group": "Pmmn", "property": "orbital make-up of the electronic states", "method": {"name": "r²SCAN, with Löwdin's projections of the states", "program": "our DFT code", "known_error": "In our tests on 61 crystals, our DFT code and VASP agreed within 0.05 eV on a centre and 1 point on a share nine times in ten, but another choice of orbitals often changes a share by 10 to 60% of itself, and typically moves a centre by 0.1 eV, or by 0.3 for an early metal's d and 0.7 for a metal's p."}, "notes": ["Our DFT code projects the states on free atoms' orbitals, made orthogonal by Löwdin's method, and our own script averages over energy, so counts and shares are approximate.", "A shell's centre is the mean energy of the middle 80% of its filled states, over all its element's atoms, and its marks are the means around their 10% and 90% points. Its count includes its share of the bonds, so a formally empty shell has one too.", "What a shell has below the lowest energy that is counted, as in the 2s bands of N, O and F, is left out, so its count can be short.", "Energies are from the valence-band top, and states are counted down to −12 eV. A shell may have gaps between its marks, so its centre is a mean and needn't be a level. Weight in a distant band can pull a mark far out, and the centre too.", "The shares of the highest filled and the lowest empty state are means over any states that are degenerate with them. Those within 0.3 eV can differ, since a flatter band nearby can outweigh that state.", "These states are calculated without spin–orbit coupling, which would split Se 4p.", "The remaining notes are on the crystal's structure and ground state.", "The gap in r²SCAN is typically 20 to 30% too narrow, by our tests."], "caution": "Some of these results are doubtful; see the notes after them.", "structure": {"origin_choice": 2, "cell": {"a": 3.684, "b": 4.047, "c": 8.092}, "sites": [["Mg", "2a", 0.25, 0.25, 0.1697], ["Mg", "2b", 0.25, 0.75, 0.4538], ["O", "2a", 0.25, 0.25, 0.4237], ["Se", "2a", 0.25, 0.25, 0.8339]], "relaxed_in": "r²SCAN", "starting_structure": "a calculated one from the Alexandria database"}, "values": {"filled_shells": {"O 2p": {"electrons_per_atom": 5.5, "centre_eV": -3.59, "lower_mark_eV": -5.0, "upper_mark_eV": -2.0}, "Se 4p": {"electrons_per_atom": 5.4, "centre_eV": -2.03, "lower_mark_eV": -4.4, "upper_mark_eV": -0.6}}, "shares_within_0.3_eV_of_the_valence_band_top_percent": {"Se 4p": 94, "O 2p": 3, "the rest": 3}, "shares_within_0.3_eV_of_the_conduction_band_bottom_percent": {"Se 4p": 3, "O 2p": 1, "the rest": 96}, "shares_of_the_highest_filled_state_percent": {"Se 4p": 96, "O 2p": 3, "the rest": 2}, "shares_of_the_lowest_empty_state_percent": {"the rest": 100}}, "ground_state": {"method": "r²SCAN", "program": "our DFT code", "energy_above_hull_meV_per_atom": 71, "magnetic_order": "none"}, "notes_on_the_results": {"notes": ["The rest of the states lies in shells that aren't named, such as most elements' outer s, or in no orbital, as between the atoms. At the conduction-band bottom it is so large that the named shells are a poor description. Most metals' empty p shells aren't projected on, so their neighbours' counts and shares take in part of that weight."]}, "run_times": {"this_property": ["Our DFT code, r²SCAN single point with density of states (8 atoms, 126 k-points, 1,470-point k-mesh for the density of states): 8 s on 16 vCPUs (AMD EPYC)."]}}